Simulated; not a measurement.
{"formula": "C15H15O2RuS", "space_group": "P-1", "property": "Mössbauer parameters", "of": {"nucleus": "99Ru"}, "method": {"name": "r²SCAN+rVV10", "program": "dft", "known_error": "In our tests its isomer shifts missed 11 measured ones by 0.06 mm/s on average, of a range of 1.9."}, "notes": ["The parameters are for atoms at rest. Velocities are for the γ ray of 89.4 keV. The coupling is eQVzz, for the excited level's tabulated quadrupole moment Q of +231 mb (Stone, IAEA, INDC(NDS)-0833, 2021).", "The isomer shift is against Ru metal, from the density at the nucleus by a straight line that is fitted to the measured shifts of 11 sites. Four of those are complex ions, which we calculated in salts of our own choice. We haven't compared this nucleus's calculated couplings with measured ones.", "Where the asymmetry is near 1, the signs and Vzz's axis say little.", "The remaining notes are on the crystal's structure and ground state.", "In a crystal of molecules, the gap in r²SCAN+rVV10 was typically 35 to 45% narrower than by G₀W₀ in our tests."], "values": {"sites": {"Ru": {"isomer_shift_mm_per_s": -0.28, "quadrupole_coupling_mm_per_s": 0.89, "Vzz_1e21_V_per_m2": 11.4, "asymmetry": 0.88, "Vzz_axis": "at 66° to its shortest bond (to C)"}}}, "structure": {"cell": {"a": 8.255, "b": 8.619, "c": 9.809, "alpha": 81.11, "beta": 74.81, "gamma": 83.4}, "sites": [["Ru", "2i", 0.0169, 0.095, 0.3724], ["H", "2i", 0.0685, 0.7402, 0.1008], ["H", "2i", 0.0598, 0.4552, 0.1378], ["H", "2i", 0.1021, 0.7182, 0.2729], ["H", "2i", 0.1035, 0.2855, 0.7478], ["H", "2i", 0.1423, 0.3797, -0.0264], ["H", "2i", 0.2075, 0.5601, 0.5973], ["H", "2i", 0.2564, 0.344, 0.1051], ["H", "2i", 0.3037, 0.9394, 0.9829], ["H", "2i", 0.3538, 0.9223, 0.1488], ["H", "2i", 0.3264, 0.1256, 0.5998], ["H", "2i", 0.3702, 0.1036, 0.0355], ["H", "2i", 0.3877, 0.0688, 0.7596], ["H", "2i", 0.4243, 0.9354, 0.6335], ["H", "2i", 0.3884, 0.5966, 0.193], ["H", "2i", 0.4614, 0.3495, 0.6159], ["C", "2i", 0.0145, 0.7702, 0.2088], ["C", "2i", 0.0116, 0.055, 0.7963], ["C", "2i", 0.0429, 0.2079, 0.1492], ["C", "2i", 0.1175, 0.0505, 0.1404], ["C", "2i", 0.114, 0.2526, 0.4242], ["C", "2i", 0.1299, 0.3547, 0.0885], ["C", "2i", 0.1356, 0.8007, 0.7848], ["C", "2i", 0.1689, 0.9181, 0.4459], ["C", "2i", 0.1676, 0.9642, 0.7509], ["C", "2i", 0.2619, 0.6677, 0.7629], ["C", "2i", 0.2959, 0.0018, 0.0737], ["C", "2i", 0.2843, 0.5565, 0.672], ["C", "2i", 0.3349, 0.0266, 0.6821], ["C", "2i", 0.4206, 0.4431, 0.6819], ["C", "2i", 0.5019, 0.4683, 0.7803], ["O", "2i", 0.1745, 0.3572, 0.4474], ["O", "2i", 0.3009, 0.8507, 0.4012], ["S", "2i", 0.4122, 0.6309, 0.861]], "relaxed_in": "r²SCAN+rVV10", "starting_structure": "a measured one from the Crystallography Open Database"}, "ground_state": {"method": "r²SCAN+rVV10", "program": "dft", "energy_above_hull_meV_per_atom": 181, "magnetic_order": "none"}, "notes_on_the_results": {"notes": ["By Löwdin's projections, Ru's d orbitals hold 7.06 electrons, and dxy + dx²−y² − (dxz + dyz)/2 − dz² is +0.29, with z along the axis of Vzz. These counts move charge from anions to cations, so they compare only between sites with like neighbours, and to about 0.03 electron. A positive imbalance makes Vzz more positive, but uneven p orbitals, which aren't counted, often outweigh it.", "The remaining notes are on the crystal's structure and ground state.", "Its volume ends 6% smaller than in the measured structure from which it began. The calculation leaves out thermal and zero-point expansion."]}, "run_times": {"this_property": ["r²SCAN+rVV10 single point with electric field gradients (68 atoms, 72 k-points): 39 s on 16 vCPUs (Intel Xeon).", "r²SCAN+rVV10 single point (68 atoms, 72 k-points): 50 s on 16 vCPUs (AMD EPYC).", "Together these used 24 vCPU-minutes."]}}